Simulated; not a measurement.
{"formula": "C16H13N3O3", "space_group": "R3", "property": "spin–orbit splittings at the band edges", "method": {"name": "r²SCAN with spin–orbit coupling", "program": "dft", "known_error": "In our tests on 11 semiconductors with no atom heavier than tellurium, r²SCAN's split-off energies were typically 5% under the measured ones (in Carrier and Wei, arXiv:cond-mat/0403409), while its gaps are usually too narrow, and its spin splittings have had only one test against measurement (Sakano et al., arXiv:1205.3005)."}, "notes": ["The bands, and so the gap, were made self-consistent with spin–orbit coupling, with no atom moved.", "Coordinates of k are in the reciprocal axes of the conventional cell.", "The remaining notes are on the crystal's structure and ground state.", "In a crystal of molecules, the gap in r²SCAN+rVV10 was typically 35 to 45% narrower than by G₀W₀ in our tests."], "values": {"r²SCAN_gap_without_the_coupling_eV": 3.03, "r²SCAN_gap_with_the_coupling_eV": 3.03, "valence_top_at": "near k = (1, −0.01, 0.1)", "conduction_bottom_at": "near k = (0.04, 0.96, 0.02)", "valence_spin_splitting_meV": 2, "conduction_spin_splitting_meV": 1}, "structure": {"cell": {"a": 15.307, "c": 5.016}, "sites": [["C", "3a", 0, 0, 0], ["C", "9b", 0.0026, 0.8704, 0.7122], ["C", "9b", 0.0287, 0.542, 0.4613], ["C", "9b", 0.0417, 0.8104, 0.6483], ["C", "9b", 0.0493, 0.1744, 0.0728], ["C", "9b", 0.0558, 0.5018, 0.6668], ["H", "3a", 0, 0, 0.2168], ["H", "9b", -0.0001, 0.4378, 0.7792], ["H", "9b", 0.0094, 0.7579, 0.4845], ["H", "9b", 0.1323, 0.0724, 0.604], ["H", "9b", 0.158, 0.7741, 0.7448], ["O", "9b", 0.156, 0.0141, 0.2535], ["N", "9b", 0.0425, 0.9379, 0.9162]], "relaxed_in": "r²SCAN+rVV10", "starting_structure": "a measured one from the Crystallography Open Database"}, "ground_state": {"method": "r²SCAN+rVV10", "program": "dft", "energy_above_hull_meV_per_atom": 235, "magnetic_order": "none"}, "notes_on_the_results": {"notes": ["Without the coupling, neither edge is a threefold level that lies clear of the other bands, so no split-off energy is given.", "Spins at the valence edge: the band's two branches lie 2.2 meV apart. The edge is a valley away from the k-points at which time reversal makes them meet, so it has no linear coefficient.", "Spins at the conduction edge: the band's two branches lie 1.4 meV apart. The edge is a valley away from the k-points at which time reversal makes them meet, so it has no linear coefficient."]}, "run_times": {"this_property": ["r²SCAN single point (35 atoms, 32 k-points): 8 s on 4 vCPUs (Intel Xeon).", "r²SCAN single point (35 atoms, 128 k-points): 5 s on 16 vCPUs (AMD EPYC).", "r²SCAN single point with band energies, 3 runs (35 atoms, 32 k-points): from 12 s (bands at 57 k-points) to 17 s (bands at 59 k-points) on 16 vCPUs, summing to 43 s.", "r²SCAN+SOC single point with band energies (35 atoms, 32 k-points, with a search for the band edges over many further k-points): 52 s on 16 vCPUs (Intel Xeon).", "Together these used 27 vCPU-minutes."]}}